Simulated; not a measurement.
{"formula": "Ba3Zn2NpO9", "space_group": "P-3m1", "property": "electric field gradients and quadrupole couplings", "method": {"name": "r²SCAN", "program": "dft", "known_error": "In our tests on 74 crystals, none a known magnet or with a U, 83 quadrupole couplings lay typically 10% from the measured ones, but small ones can be far off, and in four salts with nearly degenerate d orbitals Fe's Mössbauer splittings were mostly 1.6 to 3 times too large."}, "notes": ["The gradients are for atoms at rest. Vzz is the tensor's principal value of largest size. A coupling is the size of eQVzz/h, for the isotope's tabulated quadrupole moment Q (Stone, IAEA, INDC(NDS)-0833, 2021). A site's number counts its element's sites in the structure's order.", "Spin–orbit coupling is left out, which can move the gradients at and beside Np. In our tests it moved some heavy elements' by next to nothing, and Bi's in Bi₂Se₃ by over half.", "The gradients are those of the magnetic state, whose order, uneven filling of the orbitals or slight distortion can give a site a gradient or an asymmetry that the structure's symmetry forbids. Where it makes a site's atoms differ, the largest is given. An NQR line leaves out the hyperfine field of that order, which would split it.", "The remaining notes are on the crystal's structure and ground state.", "Without a U, r²SCAN can turn an insulating oxide or halide with moments into a metal.", "r²SCAN can give a metal moments that are too large, or that the real one lacks, and can choose the wrong order."], "caution": "Some of these results are doubtful; see the notes after them.", "values": {"sites": {"Ba1": {"Vzz_1e21_V_per_m2": 8.11, "asymmetry": 0.0, "isotope": "137Ba", "quadrupole_coupling_size_MHz": 46.3, "highest_NQR_line_MHz": 23.1}, "Ba2": {"Vzz_1e21_V_per_m2": -1.74, "asymmetry": 0.0, "isotope": "137Ba", "quadrupole_coupling_size_MHz": 9.92, "highest_NQR_line_MHz": 4.96}, "Zn": {"Vzz_1e21_V_per_m2": 0.6, "asymmetry": 0.0, "Vzz_axis": "along c", "isotope": "67Zn", "quadrupole_coupling_size_MHz": 1.77, "highest_NQR_line_MHz": 0.531}, "Np": {"Vzz_1e21_V_per_m2": null}, "O1": {"Vzz_1e21_V_per_m2": 11.6, "asymmetry": 0.02, "isotope": "17O", "quadrupole_coupling_size_MHz": 7.19, "highest_NQR_line_MHz": 2.16}, "O2": {"Vzz_1e21_V_per_m2": 4.48, "asymmetry": 0.01, "isotope": "17O", "quadrupole_coupling_size_MHz": 2.77, "highest_NQR_line_MHz": 0.832}}}, "structure": {"cell": {"a": 5.807, "c": 7.307}, "sites": [["Ba", "1a", 0, 0, 0], ["Ba", "2d", "1/3", "2/3", 0.3029], ["Zn", "2d", "1/3", "2/3", 0.8483], ["Np", "1b", 0, 0, 0.5], ["O", "3e", 0.5, 0, 0], ["O", "6i", 0.1629, 0.8371, 0.6602]], "relaxed_in": "r²SCAN", "starting_structure": "a calculated one from the Alexandria database"}, "ground_state": {"method": "r²SCAN", "program": "dft", "energy_above_hull_meV_per_atom": 74, "magnetic_order": "ferromagnetic", "kind_of_order_is_decided_in_this_method": false}, "notes_on_the_results": {"notes": ["In 10²¹ V/m², Vzz comes out as −5.98 (asymmetry 0.00) at Np. That isn't given as a value, since the f shell may be partly filled, and this calculation can't be relied on for which of its orbitals are filled.", "At Ba1, Ba2, O1 and O2, a coarser mesh of k-points may change the gradient by up to a quarter, or by 0.04 × 10²¹ V/m² where it is small.", "The remaining notes are on the crystal's structure and ground state.", "The magnetic order is undecided, since the lowest states are too close to rank with confidence.", "Spin–orbit coupling takes the ground state's density of states at the Fermi level from 0.13 to 0.19 per eV per atom."]}, "run_times": {"this_property": ["r²SCAN single point with electric field gradients, 2 runs (15 atoms, spin-polarised): 23 s (525 k-points) and 51 s (972 k-points) on 16 vCPUs (Intel Xeon)."]}}